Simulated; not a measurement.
{"formula": "Sr2MgWO6", "space_group": "I4/m", "property": "point defect", "of": {"defect": "Mg on Sr's site"}, "method": {"name": "HSE06 supercell at one k-point, with the atoms held where r²SCAN left them after a search in PBEsol, and corrected for its size", "program": "VASP 6.6.1, with our DFT code for the band gap and the permittivities, and pydefect 0.10.1 for the correction", "known_error": "This sort of defect wasn't checked systematically, but donors' levels deeper than 0.1 eV were 0.3 eV from measured ones on average, and anion vacancies' 0.5 eV."}, "notes": ["Charges from +4 to −2 were calculated, in a supercell of 60 atoms whose images lie 9.7 Å apart. There, at one mean-value k-point, away from Γ, VASP relaxed 23 defect structures with PBEsol, and then, with r²SCAN, the best at each charge that the defect held. A relaxation stops, often at its first step in the second functional, once it is predicted to gain under 4 meV more in the first or 8 meV in the second, and that gain is counted. One that runs out of steps may have up to 50 meV left. The size correction (after Kumagai and Oba) uses a static permittivity of 19 to 22 by axis.", "An electron that might trap itself beside it wasn't sought. This Mg has no valence electron left to give once the defect's charge is 0, so at +2 the further holes are on the host's atoms. Only the nearest neighbours are listed, so longer bonds may be left out.", "The remaining notes are on the crystal's structure and ground state.", "In a wide-gap oxide of Ti, V, Nb, Ta, Mo or W, the gap in r²SCAN is typically 0 to 15% below the measured edge of absorption, by our tests."], "caution": "Some of these results are doubtful; see the notes after them.", "structure": {"cell": {"a": 5.57, "c": 7.971}, "sites": [["Sr", "4d", 0, 0.5, 0.25], ["Mg", "2a", 0, 0, 0], ["W", "2b", 0, 0, 0.5], ["O", "4e", 0, 0, 0.259], ["O", "8h", 0.2238, 0.2946, 0]], "relaxed_in": "r²SCAN", "starting_structure": "a calculated one from the Materials Project"}, "values": {"host_band_gap_eV": 4.46, "stable_charges": null, "transition_levels": [{"charges": "+2/0", "above_valence_band_eV": 0.92, "below_conduction_band_eV": 3.53}, {"charges": "0/-1", "above_valence_band_eV": null, "below_conduction_band_eV": null}]}, "ground_state": {"method": "r²SCAN", "program": "our DFT code", "energy_above_hull_meV_per_atom": 0, "magnetic_order": "none"}, "notes_on_the_results": {"notes": ["VASP then ran HSE06 on four of the defect's structures and on the perfect cell, with the atoms held. Those are the states that were stable in r²SCAN or might become so, and the hybrid hasn't tested any other charge. The valence-band top is the perfect cell's highest level, moved by r²SCAN's step from its k-point to the true top, and the gap of 4.5 eV is HSE06's by our DFT code. These values leave out spin–orbit coupling, which narrows the ground state's gap by 0.02 eV.", "A carrier is widely spread in the hybrid. In so small a cell its exchange with itself and the size correction then make its level too deep, so that isn't settled.", "As the Fermi level rises through the gap, the defect's charge seems to go from +2 to 0, then −1. (+2/0) lies 0.92 eV above the valence-band top and 3.53 eV below the conduction-band bottom. It takes more than one electron at once (negative U), and there the charge +1 lies 0.50 eV higher. (0/−1) isn't settled, and came out 4.35 eV above the valence-band top and 0.10 eV below the conduction-band bottom.", "Counting from the valence-band top, the study from r²SCAN's energies, in the same gap, has (+2/0) at 0.82 eV.", "At a charge of 0, it has 6 O at 2.07 to 2.72 Å, where Sr had 12 O at 2.61 to 3.01 Å (of which 6 O are now 3.30 to 3.56 Å away), and lies 0.8 Å off the site. At a charge of −1, with one unpaired electron and 61% of the atoms' spin on one W, it has 6 O at 2.07 to 2.72 Å, where Sr had 12 O at 2.61 to 3.01 Å (of which 6 O are now 3.31 to 3.61 Å away), and lies 0.8 Å off the site. At a charge of +2, it has 7 O at 2.08 to 2.92 Å, where Sr had 12 O at 2.61 to 3.01 Å (of which 5 O are now 2.99 to 3.48 Å away), and lies 0.7 Å off the site, and one O atom has moved 1.6 Å towards the defect's site, and two O have formed a bond of 1.51 Å.", "At a charge of −1, HSE06 leaves a force of 0.9 eV/Å, net of any in the perfect cell, on an atom, so that state might gain up to some tenths of an eV by relaxing. At a charge of −1 a carrier has a wide orbital, which in so small a cell gains up to 0.18 eV too much by exchange with itself, so it may be bound that much less.", "In the study in r²SCAN, but for the move of the valence-band top to HSE06's, the last hole at a charge of +2 is bound hardly more deeply, if at all, than one that traps itself in the perfect crystal, which gains 0.57 eV with its self-interaction avoided. So it may belong or pass to the host, and that charge may not be stable. In such a compound of W, HSE06's gap may be too wide as well as too narrow, and the levels' depths err with it."]}, "run_times": {"this_property": ["Our DFT code, HSE06 single point with band energies (10 atoms, 4×4×4 k-mesh, bands at 5 k-points): 20 s on 16 vCPUs (AMD EPYC).", "Our DFT code, r²SCAN single point with band energies (10 atoms, 6×6×6 k-mesh, bands at 4 k-points): 6 s on 4 vCPUs (AMD EPYC).", "Our DFT code, r²SCAN DFPT Γ-point phonons, permittivity and Born charges with their ground state (10 atoms, 4×4×4 k-mesh, further k-points of its own for the field's response): 9 s on 16 vCPUs (AMD EPYC).", "pydefect, finite-size charge corrections, 40 runs: 2 to 5 s each on 4 vCPUs (AMD EPYC), summing to 1.8 min.", "Its runs, timed or not, include those on the perfect crystal, and the semilocal search for the defect's structures."]}}